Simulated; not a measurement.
{"formula": "Ba4MnRuO8", "space_group": "Cmmm", "property": "band gap", "method": {"name": "HSE06, without phonons or spin–orbit coupling", "program": "dft", "known_error": "In our tests on 44 magnetic insulators of 3d metals, HSE06 missed the measured gap, mostly an edge of absorption, by 0.7 eV on average, and was usually too wide."}, "notes": ["Whether the gap is direct is judged in the zone of the magnetic cell, which is twice as large as the crystal's primitive cell and folds its bands.", "An atomic sphere holds only a third to three quarters of a 4d or 5d ion's spin.", "The remaining notes are on the crystal's structure and ground state.", "r²SCAN+U can choose the wrong magnetic order, or give one to a crystal that really has none."], "caution": "Some of these results are doubtful; see the notes after them.", "structure": {"cell": {"a": 5.75, "b": 13.087, "c": 5.748}, "sites": [["Ba", "4i", 0, 0.3557, 0], ["Ba", "4j", 0, 0.1425, 0.5], ["Mn", "2a", 0, 0, 0], ["Ru", "2c", 0.5, 0, 0.5], ["O", "4i", 0, 0.1476, 0], ["O", "4j", 0, 0.3477, 0.5], ["O", "8o", 0.2593, 0, 0.2587]], "relaxed_in": "r²SCAN+U (U = 1.7 eV on Mn)", "starting_structure": "a guess, made by putting other elements into another crystal's structure, and relaxing or resizing it with learned potentials"}, "values": {"band_gap_eV": 1.88, "gap_type": "indirect", "least_direct_gap_eV": 1.97, "sizes_of_the_largest_moments_within_atomic_spheres_μB": {"Mn": 3.35, "Ru": 1.58, "O": 0.1}}, "ground_state": {"method": "r²SCAN+U", "program": "dft", "energy_above_hull_meV_per_atom": 0, "band_gap_eV": 0.68, "magnetic_order": "antiferromagnetic", "kind_of_order_is_decided_in_this_method": false}, "notes_on_the_results": {"notes": ["HSE06 can hold up moments and open a false gap in a compound of a 4d or 5d metal that is really a metal, as many ruthenates and molybdates are.", "The remaining notes are on the crystal's structure and ground state.", "The magnetic order is undecided, since the lowest states are too close to rank with confidence.", "The ground state leaves out spin–orbit coupling, which is strong on Ru, and can change or remove the moments, and with them the order and any gap."]}, "run_times": {"this_property": ["HSE06 single point with band energies (28 atoms, 18 k-points, bands at 6 k-points, spin-polarised): 57 s on 16 vCPUs (AMD EPYC)."]}}